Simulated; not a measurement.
{"formula": "Rb4RuO4", "space_group": "C2/m", "property": "relaxed structure and formation energy", "method": {"name": "r²SCAN", "program": "dft", "known_error": "On oxides and halides in our tests, it missed measured formation enthalpies by 0.07 eV per atom and volumes by 1% on average. Its competing phases and elements may have used any of our builds. Put on one zero, their energies agreed within 0.13 meV per atom in nine of ten, but about one magnetic run in fifty ended in another state."}, "notes": ["A learned potential took the relaxation's first steps, and DFT finished it. No distortion of lower symmetry was looked for, except any that an order of spins or orbitals brings, so the crystal may be unstable against one.", "The hull is built from a list of measured and predicted phases of these elements, in the same method. Most of those were relaxed by a learned potential and then loosely by DFT, which in a few left the potential's cell as it was.", "In our tests the cohesive energies of 22 transition metals missed by 0.4 eV per atom on average, and a compound carries its elements' errors in proportion.", "A label such as Rb1 counts that element's sites, in the structure's order.", "The formation energy is relative to bcc Rb, hcp Ru and O₂ molecules.", "Its gap is called direct or indirect in the zone of the magnetic cell, which is twice as large as the crystal's primitive cell and folds its bands.", "The calculation leaves out spin–orbit coupling, which is strong on Ru, and can change or remove the moments, and with them the order and any gap.", "r²SCAN can choose the wrong magnetic order, or give one to a crystal that really has none."], "caution": "Some of these results are doubtful; see the notes after them.", "values": {"formation_energy_eV_per_atom": -1.357, "energy_above_hull_meV_per_atom": 0, "cohesive_energy_eV_per_atom": 3.65, "band_gap_eV": 0.73, "gap_is_direct": false, "least_direct_gap_eV": 0.78, "density_g_per_cm3": 4.4, "volume_Å3_per_atom": 21.23, "magnetic_order": "antiferromagnetic", "kind_of_order_is_decided_in_this_method": false, "net_moment_μB_per_formula_unit": 0.0, "dimensions_of_bonding": 3, "is_polar": false, "nearest_neighbours_Å": {"Ru–O": 1.89, "Rb–O": 2.75}, "neighbours": {"Rb1": "4 O (2 at 2.75 and 2 at 2.83 Å) [RbO₄, all to one side, with angles of 58, 84, 97 and 140°; 2 more O at 3.74 Å]", "Rb2": "6 O (2 at 2.84, 2 at 2.91 and 2 at 3.07 Å)", "Ru": "4 O at 1.89 Å [RuO₄ square]", "O": "1 Ru at 1.89 Å and 5 Rb at 2.75 to 3.07 Å"}, "shortest_distances_of_other_pairs_Å": {"Rb–Rb": 3.37, "Rb–Ru": 3.5}, "lowest_mixture_of_other_formulas": [{"formula": "Rb3RuO3", "space_group": "Cmcm", "share_of_atoms": 0.518, "formation_energy_eV_per_atom": -1.318, "structure_is_from": "Alexandria"}, {"formula": "Rb4RuO5", "space_group": "P-1", "share_of_atoms": 0.37, "formation_energy_eV_per_atom": -1.461, "structure_is_by_analogy": true}, {"formula": "Rb2O", "space_group": "Fm-3m", "share_of_atoms": 0.111, "formation_energy_eV_per_atom": -1.059, "structure_is_from": "the Materials Project"}], "energy_above_that_mixture_meV_per_atom": -15}, "structure": {"cell": {"a": 9.673, "b": 6.481, "c": 6.357, "beta": 106.44}, "sites": [["Rb", "4i", 0.1894, 0, 0.587], ["Rb", "4i", 0.3773, 0, 0.1424], ["Ru", "2a", 0, 0, 0], ["O", "8j", 0.1027, 0.2063, 0.1932]], "relaxed_in": "r²SCAN", "before_relaxation": {"source": "a calculated one, made by putting other elements into a structure from the Materials Project or the Crystallography Open Database and relaxing it with the learned potential PET-OMat", "space_group": "C2/m", "cell": {"a": 9.966, "b": 6.565, "c": 6.473, "beta": 107.62}, "sites": [["Rb", "4i", 0.1902, 0, 0.5845], ["Rb", "4i", 0.3781, 0, 0.1426], ["Ru", "2a", 0, 0, 0], ["O", "8j", 0.1047, 0.2054, 0.1902]]}}, "notes_on_the_results": {"notes": ["The lowest orders that were compared lie within 1 meV per magnetic atom of each other, so in this method the crystal would order only below about 10 K, if at all, unless other pairs of spins couple more strongly.", "Another structure of this formula, one from Alexandria in space group I4/m, lies 1 meV per atom below the crystal, which counts as a tie, and its volume is about 2% smaller.", "The magnetic order is undecided, since the lowest states are too close to rank with confidence.", "The gap depends on the order: in r²SCAN and on the same k-points, another state, with a net moment of 2.0 μB per formula unit, has a gap that is 0.12 eV narrower.", "Without a U, the gap in r²SCAN of a compound with moments on an open d shell can be several times too narrow."]}, "run_times": {"relaxation_and_ground_state": ["r²SCAN single point, 11 runs: from 5 s (9 atoms, 48 k-points, spin-polarised) to 30 s (9 atoms, 192 k-points, spin-polarised) on 4 vCPUs, summing to 3.2 min.", "r²SCAN single point, 3 runs (18 atoms, spin-polarised): from 9 s (48 k-points, light settings) to 21 s (96 k-points) on 16 vCPUs (Intel Xeon), summing to 40 s.", "r²SCAN relaxation (9 atoms, 100 k-points, spin-polarised, 4 steps): 27 s on 4 vCPUs (Intel Xeon 6975P-C).", "r²SCAN single point with band energies (18 atoms, 96 k-points, bands at 186 k-points, spin-polarised): 4 s on one H100 GPU.", "r²SCAN single point with band energies (18 atoms, 96 k-points, bands at 23 k-points, spin-polarised): 66 s on 4 vCPUs (Intel Xeon 6975P-C).", "Together these used 30 vCPU-minutes and 4 s of an H100."]}}